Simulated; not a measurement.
{"formula": "Ca2ZnF6", "space_group": "P2_1/c", "property": "Seebeck coefficient against doping and temperature", "of": {"carriers": "holes"}, "method": {"name": "Boltzmann equation at a constant relaxation time, on r²SCAN's bands with spin–orbit coupling", "program": "The DFT code and BoltzTraP2 26.3.1", "known_error": "In our only tests with gaps over 1 eV in r²SCAN, on three oxides and TiCoSb, whose gaps reach 2.2 eV, it fell short of all 14 measured coefficients, typically by a third."}, "notes": ["BoltzTraP2 interpolated the bands from 115 k-points that symmetry leaves distinct, and misses further points near the edges by about 1 meV.", "Each mass is that of one parabolic band with as many holes and the same conductivity or Seebeck coefficient.", "The values without an axis are for grains of all orientations side by side. In so low a symmetry the axes are the conductivity's principal ones, which are found anew at each doping and temperature.", "While one sign of carrier conducts, the coefficient depends on how the relaxation time changes with energy, and not on its length. The second set of values has scattering in proportion to the density of states, which in doped crystals missed measurements by more, nearly always falling short, and sometimes had the wrong sign.", "Doping only moves the Fermi level in the static crystal's bands, which is crude at 10²¹ per cm³. Phonon drag and polarons are left out, and whether the crystal can be so doped or so heated isn't calculated.", "The remaining notes are on the crystal's structure and ground state.", "The gap of a halide in r²SCAN is typically 25 to 35% too narrow, by our tests."], "caution": "Some of these results are doubtful; see the notes after them.", "values": {"net_doping_per_cm3": [1e+18, 1e+19, 1e+20, 1e+21], "seebeck_coefficient_microvolt_per_K": {"300 K": [831, 633, 434, 232], "600 K": [854, 656, 457, 256], "900 K": [891, 692, 494, 295]}, "seebeck_coefficient_with_scattering_by_density_of_states_microvolt_per_K": {"300 K": [828, 630, 432, 232], "600 K": [887, 689, 490, 293], "900 K": [942, 743, 545, 349]}, "seebeck_coefficient_by_axis_microvolt_per_K": {"best conducting": {"300 K": [826, 628, 429, 227], "600 K": [834, 636, 437, 234], "900 K": [839, 640, 441, 239]}, "second": {"300 K": [837, 639, 440, 238], "600 K": [860, 661, 462, 262], "900 K": [896, 697, 499, 300]}, "third": {"300 K": [850, 654, 455, 253], "600 K": [994, 795, 597, 404], "900 K": [1045, 846, 648, 450]}}, "conductivity_over_relaxation_time_1e18_per_ohm_m_s": {"300 K": [0.00048, 0.0047, 0.047, 0.44], "600 K": [0.00026, 0.0026, 0.026, 0.24], "900 K": [0.0002, 0.002, 0.02, 0.19]}, "conductivity_over_relaxation_time_by_axis_1e18_per_ohm_m_s": {"best conducting": {"300 K": [0.0009, 0.009, 0.09, 0.84], "600 K": [0.00046, 0.0046, 0.045, 0.43], "900 K": [0.0003, 0.003, 0.03, 0.28]}, "second": {"300 K": [0.00046, 0.0046, 0.046, 0.43], "600 K": [0.00026, 0.0026, 0.026, 0.25], "900 K": [0.00021, 0.0021, 0.02, 0.2]}, "third": {"300 K": [6.3e-05, 0.00063, 0.0063, 0.061], "600 K": [5.8e-05, 0.00058, 0.0058, 0.057], "900 K": [9.4e-05, 0.00094, 0.0094, 0.096]}}, "fermi_level_below_the_valence_band_top_eV": {"300 K": [-0.22, -0.16, -0.1, -0.04], "600 K": [-0.47, -0.35, -0.23, -0.11], "900 K": [-0.72, -0.54, -0.37, -0.18]}, "conductivity_mass_in_electron_masses": {"300 K": [59, 59, 60, 63], "600 K": [110, 110, 110, 120], "900 K": [140, 140, 140, 150]}, "seebeck_mass_in_electron_masses": {"300 K": [14, 14, 14, 13], "600 K": [8.2, 8.2, 8.1, 7.7], "900 K": [7.2, 7.2, 7.2, 7.1]}, "highest_power_factor_over_relaxation_time_1e10_W_per_m_K2_s": {"300 K": 2.4, "600 K": 1.6, "900 K": 1.7}, "doping_at_that_power_factor_per_cm3": {"300 K": 1e+21, "600 K": 1e+21, "900 K": 1e+21}, "seebeck_coefficient_at_that_power_factor_microvolt_per_K": {"300 K": 232, "600 K": 256, "900 K": 295}, "gap_of_these_bands_eV": 6.25}, "structure": {"cell": {"a": 5.456, "b": 5.793, "c": 8.961, "beta": 119.14}, "sites": [["Ca", "4e", 0.3095, 0.0907, 0.767], ["Zn", "2a", 0, 0, 0], ["F", "4e", 0.0593, 0.083, 0.2282], ["F", "4e", 0.2621, 0.7176, 0.0989], ["F", "4e", 0.355, 0.1728, 0.0538]], "relaxed_in": "r²SCAN", "starting_structure": "a calculated one from the Alexandria database"}, "ground_state": {"method": "r²SCAN", "program": "dft", "energy_above_hull_meV_per_atom": 76, "magnetic_order": "none"}, "notes_on_the_results": {"notes": ["The holes are so heavy that they may hop rather than move in bands, which the calculation assumes.", "The bands have a gap of 6.25 eV, against a gap of 6.25 eV without spin–orbit coupling.", "Within 0.3 eV of their top, the valence bands have maxima at the zone-boundary point k = (0.5, 0.5, −0.5) (one valley, shared by 2 bands), at Γ (one valley, 0.20 eV lower) and at the zone-boundary point k = (0, 0, 0.5) (one valley, 0.21 eV lower). Here k is in the reciprocal axes of the conventional cell. Valleys with a barrier of under 15 meV between them count as one.", "The highest power factor is sought among the dopings of 10¹⁷ to 10²¹ per cm³ that give the coefficient the carriers' own sign, and leave the Fermi level within 0.5 eV of the gap. At 300, 600 and 900 K it is still rising at one of those limits."]}, "run_times": {"this_property": ["r²SCAN+SOC single point with band energies, 3 runs (18 atoms, 36 k-points): from 16 s (bands at 18 k-points) to 59 s (bands at 82 k-points) on 16 vCPUs (Intel Xeon), summing to 2.0 min.", "BoltzTraP2, band interpolation and Boltzmann transport (18 atoms, 10 bands, 115 irreducible k-points): 6 s on 4 vCPUs (AMD EPYC).", "BoltzTraP2, band interpolation and search for valleys (18 atoms, 10 bands, 115 irreducible k-points): 4 s on 4 vCPUs (AMD EPYC).", "Together these used 33 vCPU-minutes."]}}